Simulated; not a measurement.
{"formula": "PdSn", "space_group": "Pnma", "property": "Mössbauer parameters", "of": {"nucleus": "119Sn"}, "method": {"name": "r²SCAN", "program": "dft", "known_error": "In our tests its isomer shifts missed 27 measured ones by 0.12 mm/s on average, and its splittings were typically a quarter off, and too large for tin(II)."}, "notes": ["The parameters are for atoms at rest. The splitting has the sign of eQVzz, for the excited nucleus's tabulated quadrupole moment Q of −132 mb (Stone, IAEA, INDC(NDS)-0833, 2021).", "The isomer shift is against CaSnO₃ or SnO₂, from the density at the nucleus by a straight line that is fitted to measured shifts. How well it ranks similar crystals hasn't been tested.", "Spin–orbit coupling is left out, which can move the gradients at and beside Sn. In our tests it moved some heavy elements' by next to nothing, and Bi's in Bi₂Se₃ by over half."], "caution": "The crystal's structure or ground state is in some doubt; see the notes after the results.", "values": {"sites": {"Sn": {"isomer_shift_mm_per_s": 1.96, "quadrupole_splitting_mm_per_s": -0.7, "Vzz_1e21_V_per_m2": 7.68, "asymmetry": 0.79, "Vzz_axis": "at 83° to its shortest bond (to Pd)"}}}, "structure": {"cell": {"a": 6.096, "b": 3.945, "c": 6.475}, "sites": [["Pd", "4c", 0.009, 0.25, 0.1923], ["Sn", "4c", 0.1927, 0.25, 0.5918]], "relaxed_in": "r²SCAN", "starting_structure": "a measured one from the Crystallography Open Database"}, "ground_state": {"method": "r²SCAN", "program": "dft", "energy_above_hull_meV_per_atom": 0, "magnetic_order": "none"}, "notes_on_the_results": {"notes": ["By Löwdin's projections, Sn's valence shell holds 1.47 s and 2.59 p electrons, of which the p orbital along the axis of Vzz holds 0.81 electrons, and the two across it 0.89 each on average. These counts move charge from anions to cations, so they compare only between sites with like neighbours, and to about 0.03 electron. So small an imbalance says little about the gradient. In a few test crystals an s electron was worth about +3.6 mm/s of shift, and a p electron −0.4.", "The remaining notes are on the crystal's structure and ground state.", "Learned potentials relaxed some other structures of this formula and put them higher, and DFT didn't calculate them, so one may still be lower."]}, "run_times": {"this_property": ["r²SCAN single point with electric field gradients, 2 runs (8 atoms): 16 s (1,176 k-points) and 21 s (2,430 k-points) on 16 vCPUs (Intel Xeon).", "r²SCAN single point (8 atoms, 540 k-points): 16 s on 4 vCPUs (AMD EPYC).", "Together these used 11 vCPU-minutes."]}}